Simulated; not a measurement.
{"formula": "Ca2AuZn6", "space_group": "P-3m1", "property": "relaxed structure and formation energy", "method": {"name": "r²SCAN", "program": "dft", "known_error": "On alloys and other crystals with few anions or none in our tests, it missed measured formation enthalpies by 0.05 eV per atom and volumes by 1.5% on average. Its competing phases and elements may have used any of our builds. Put on one zero, their energies agreed within 0.13 meV per atom in nine of ten, but about one magnetic run in fifty ended in another state."}, "notes": ["A learned potential took the relaxation's first steps, and DFT finished it. No distortion of lower symmetry was looked for, except any that an order of spins or orbitals brings, so the crystal may be unstable against one.", "The values with spin–orbit coupling rest on a further run, with no atom moved. All the others leave it out.", "The hull is built from a list of measured and predicted phases of these elements, in the same method. Most of those were relaxed by a learned potential and then loosely by DFT, which in a few left the potential's cell as it was.", "In our tests the cohesive energies of 22 transition metals missed by 0.4 eV per atom on average, and a compound carries its elements' errors in proportion.", "The states at the Fermi level are averaged over about 0.1 eV.", "The formation energy is relative to fcc Ca, fcc Au and hcp Zn.", "Our list of phases has no other structure of this formula, so none was compared."], "caution": "Some of these results are doubtful; see the notes after them.", "structure": {"cell": {"a": 5.627, "c": 6.032}, "sites": [["Ca", "2d", "1/3", "2/3", 0.1366], ["Au", "1a", 0, 0, 0], ["Zn", "6i", 0.1766, 0.8234, 0.658]], "relaxed_in": "r²SCAN", "before_relaxation": {"source": "a calculated one from the Alexandria database", "space_group": "P-3m1", "cell": {"a": 5.694, "c": 6.153}, "sites": [["Ca", "2d", "1/3", "2/3", 0.1357], ["Au", "1a", 0, 0, 0], ["Zn", "6i", 0.1757, 0.8243, 0.6578]]}}, "values": {"formation_energy_eV_per_atom": -0.338, "energy_above_hull_meV_per_atom": 57, "cohesive_energy_eV_per_atom": 2.16, "band_gap_eV": 0.0, "states_at_fermi_level_per_eV_per_atom": 0.48, "unenhanced_sommerfeld_coefficient_mJ_per_K2_per_mol_of_atoms": 1.12, "density_g_per_cm3": 6.72, "volume_Å3_per_atom": 18.38, "magnetic_order": "none", "formation_energy_with_spin_orbit_eV_per_atom": -0.345, "band_gap_with_spin_orbit_eV": 0.0, "states_at_fermi_level_with_spin_orbit_per_eV_per_atom": 0.48, "dimensions_of_bonding": 3, "is_polar": false, "nearest_neighbours_Å": {"Zn–Zn": 2.57, "Au–Zn": 2.69, "Ca–Zn": 3.08}, "neighbours": {"Ca": "12 Zn (6 at 3.08, 3 at 3.27 and 3 at 3.50 Å), 3 Au at 3.35 Å and 3 Ca at 3.64 Å", "Au": "6 Zn at 2.69 Å and 6 Ca at 3.35 Å [icosahedron]", "Zn": "6 Zn (2 at 2.57, 2 at 2.65 and 2 at 2.98 Å), 1 Au at 2.69 Å and 4 Ca (2 at 3.08, 1 at 3.27 and 1 at 3.50 Å)"}, "lowest_mixture_of_other_formulas": [{"formula": "CaZn5", "space_group": "P6/mmm", "share_of_atoms": 0.667, "formation_energy_eV_per_atom": -0.263, "structure_is_from": "the Materials Project"}, {"formula": "CaAuZn", "space_group": "Pnma", "share_of_atoms": 0.333, "formation_energy_eV_per_atom": -0.66, "structure_is_by_analogy": true}], "energy_above_that_mixture_meV_per_atom": 57}, "notes_on_the_results": {"notes": ["In a separate calculation of its elastic constants at 0 K, a strain lowered the structure's energy, so it came out mechanically unstable. These values are for it undistorted.", "No lower state came from starting with parallel spins."]}, "run_times": {"relaxation_and_ground_state": ["The learned potential PET-MAD, first guess at the structure, which DFT may not use (9 atoms): 14 s on 4 vCPUs (AMD EPYC).", "r²SCAN single point, 5 runs (9 atoms): from 9 s (243 k-points, light settings) to 19 s (675 k-points) on 4 vCPUs (AMD EPYC), summing to 64 s.", "r²SCAN relaxation, 2 runs (9 atoms): 8 s (288 k-points, 5 steps) and 13 s (675 k-points, 4 steps) on 16 vCPUs (AMD EPYC).", "r²SCAN single point with band energies (9 atoms, 336 k-points, bands at 189 k-points): 12 s on 16 vCPUs (AMD EPYC).", "r²SCAN single point with density of states (9 atoms, 5×5×5 k-mesh, 10×10×10 k-mesh for the density of states): 16 s on 4 vCPUs (AMD EPYC).", "r²SCAN+SOC single point with density of states (9 atoms, 5×5×5 k-mesh, 10×10×10 k-mesh for the density of states): 20 s on 16 vCPUs (AMD EPYC).", "Together these used 20 vCPU-minutes."]}}